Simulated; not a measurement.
{"formula": "SrMgP3O2N5", "space_group": "P2_1/c", "property": "point defect", "of": {"defect": "Pm on Sr's site"}, "method": {"name": "HSE06 supercell at one k-point, with the atoms held where r²SCAN left them after a search in PBEsol, and corrected for its size, with the 4f electrons of Pm held in the core, as many as Pm³⁺ has", "program": "VASP 6.6.1, with our DFT code for the band gap and the permittivities, and pydefect 0.10.1 for the correction", "known_error": "This sort of defect wasn't checked systematically, but donors' levels deeper than 0.1 eV were 0.3 eV from measured ones on average, and anion vacancies' 0.5 eV; any level at which the 4f shell of Pm gains or loses an electron is missing, and so is any charge that needs one."}, "notes": ["Charges from +1 to −3 were calculated, in a supercell of 96 atoms whose images lie 9.6 Å apart. There, at one mean-value k-point, away from Γ, VASP relaxed 21 defect structures with PBEsol, and then, with r²SCAN, the best at each charge that the defect held. A relaxation stops, often at its first step in the second functional, once it is predicted to gain under 4 meV more in the first or 8 meV in the second, and that gain is counted. One that runs out of steps may have up to 50 meV left. The size correction (after Kumagai and Oba) uses a static permittivity of 9.3 to 10.6 by axis.", "Only the nearest neighbours are listed, so longer bonds may be left out.", "The remaining notes are on the crystal's structure and ground state.", "The gap in r²SCAN is typically 20 to 30% too narrow, by our tests."], "caution": "Some of these results are doubtful; see the notes after them.", "values": {"host_band_gap_eV": 5.62, "stable_charges": null, "transition_levels": [{"charges": "+1/0", "above_valence_band_eV": 4.3, "below_conduction_band_eV": 1.31}, {"charges": "0/-2", "above_valence_band_eV": null, "below_conduction_band_eV": null}, {"charges": "-2/-3", "above_valence_band_eV": 5.5, "below_conduction_band_eV": 0.12}]}, "structure": {"cell": {"a": 6.942, "b": 6.622, "c": 13.954, "beta": 118.42}, "sites": [["Sr", "4e", 0.0188, 0.2457, 0.3935], ["Mg", "4e", 0.4797, 0.0065, 0.115], ["P", "4e", 0.2242, 0.2406, 0.7102], ["P", "4e", 0.2408, 0.7245, 0.9116], ["P", "4e", 0.4366, 0.5172, 0.1195], ["O", "4e", 0.2125, 0.0917, 0.1298], ["O", "4e", 0.2788, 0.55, 0.4502], ["N", "4e", 0.0142, 0.6997, 0.7992], ["N", "4e", 0.2295, 0.5822, 0.0029], ["N", "4e", 0.3243, 0.0239, 0.6971], ["N", "4e", 0.3911, 0.2046, 0.3381], ["N", "4e", 0.4478, 0.6889, 0.8898]], "relaxed_in": "r²SCAN", "starting_structure": "a calculated one from the Materials Project"}, "ground_state": {"method": "r²SCAN", "program": "our DFT code", "energy_above_hull_meV_per_atom": 0, "magnetic_order": "none"}, "notes_on_the_results": {"notes": ["VASP then ran HSE06 on five of the defect's structures and on the perfect cell, with the atoms held. Those are the states that were stable in r²SCAN or might become so, and the hybrid hasn't tested any other charge. The valence-band top is the perfect cell's highest level, moved by r²SCAN's step from its k-point to the true top, and the gap of 5.6 eV is HSE06's by our DFT code.", "The study in r²SCAN has these doubts. The closed shell at a charge of −1 came out unstable beside a stable open one, from whose structure it wasn't started. So a lower form or spin of it may have been missed, and its energy and levels aren't settled. The hybrid ran only on its structures, so a level beside a charge of −1 isn't settled here either.", "As the Fermi level rises through the gap, the defect's charge seems to go from +1 to 0, then −2, then −3. (+1/0) lies 4.30 eV above the valence-band top and 1.31 eV below the conduction-band bottom. (0/−2) isn't settled, and came out 4.85 eV above the valence-band top and 0.76 eV below the conduction-band bottom. It takes more than one electron at once, but there the charge −1 lies 0.08 eV higher, so near that a negative U isn't shown. (−2/−3) lies 5.50 eV above the valence-band top and 0.12 eV below the conduction-band bottom.", "Counting from the valence-band top, the study from r²SCAN's energies, in the same gap, has (+1/0) at 4.35 eV; (0/−2) at 4.82 eV; (−2/−3) at 5.48 eV. Not all of that study's levels are settled.", "At a charge of +1, it has 6 N at 2.48 to 3.01 Å and 3 O at 2.56 to 3.16 Å, where Sr had 3 O at 2.57 to 3.10 Å and 5 N at 2.61 to 3.04 Å. At a charge of 0, with one unpaired electron and 89% of the atoms' spin on one Pm, it has 4 N at 2.61 to 2.78 Å and 3 O at 2.62 to 3.04 Å, where Sr had 3 O at 2.57 to 3.10 Å and 5 N at 2.61 to 3.04 Å (of which 1 N is now 3.29 Å away). At a charge of −2, with one unpaired electron and 89% of the atoms' spin on one Pm, it has 2 O at 2.60 to 2.68 Å and 4 N at 2.60 to 2.94 Å, where Sr had 3 O at 2.57 to 3.10 Å and 5 N at 2.61 to 3.04 Å (of which 1 O is now 3.38 Å away and 1 N is now 3.31 Å away), and lies 0.4 Å off the site, and one O atom has moved 0.8 Å away from the defect's site. At a charge of −3, it has 4 N at 2.49 to 2.92 Å, 2 O at 2.60 to 2.90 Å and 1 P at 2.79 Å, where Sr had 3 O at 2.57 to 3.10 Å and 5 N at 2.61 to 3.04 Å (of which 1 O is now 3.51 Å away and 1 N is now 3.49 Å away), and lies 0.4 Å off the site, and one O atom has moved 0.8 Å away from the defect's site.", "The 4f electrons of Pm are held in the core, so any band edge, level or trapping that they would bring is left out. That near the conduction-band bottom, and at so high a charge, (−2/−3) may not lie in the gap at all, given the error of the correction for the cell's size.", "In the study in r²SCAN, the last electron at a charge of −3 is bound hardly more deeply, if at all, than one that traps itself in the perfect crystal, which gains 0.66 eV with its self-interaction avoided. So it may belong or pass to the host, and that charge may not be stable. HSE06 often makes so wide a gap too narrow, by a few tenths of an eV or, in the widest, by over 2 eV, so levels may lie further from one edge or both than is given, and one just inside the true gap may be missed."]}, "run_times": {"this_property": ["Our DFT code, r²SCAN single point (48 atoms, 18 k-points): 12 s on 16 vCPUs (Intel Xeon).", "Our DFT code, HSE06 single point with band energies (48 atoms, 8 k-points, bands at 1 k-point): 92 s on 16 vCPUs (AMD EPYC).", "Our DFT code, r²SCAN single point with band energies (48 atoms, 36 k-points, bands at 4 k-points): 18 s on 16 vCPUs (Intel Xeon).", "Our DFT code, r²SCAN DFPT Γ-point phonons, permittivity and Born charges with their ground state (48 atoms, 18 k-points, further k-points of its own for the field's response): 2.3 min on 16 vCPUs (AMD EPYC).", "pydefect, finite-size charge corrections, 26 runs: 1 to 4 s each on 4 vCPUs (AMD EPYC), summing to 56 s.", "Its runs, timed or not, include those on the perfect crystal, and the semilocal search for the defect's structures."]}}